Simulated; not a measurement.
{"formula": "LaBiS", "space_group": "P4/nmm", "property": "plasma frequency and Fermi velocity", "method": {"name": "r²SCAN+rVV10", "program": "The DFT code and BoltzTraP2 26.3.1", "known_error": "In our tests on 28 metals, its plasma frequencies missed the measured ones by 13% in the median and were mostly too high, most of all in the magnets Fe and FeSn, at 1.7 and 2.6 times the measured."}, "caution": "Some of these results are doubtful; see the notes after them.", "values": {"plasma_frequency_eV": null, "rms_fermi_velocity_1e5_m_per_s": null, "resistivity_times_mean_free_path_1e-16_ohm_m2": null}, "structure": {"origin_choice": 2, "cell": {"a": 4.28, "c": 9.083}, "sites": [["La", "2c", 0.25, 0.25, 0.3126], ["Bi", "2a", 0.75, 0.25, 0], ["S", "2c", 0.25, 0.25, 0.6286]], "relaxed_in": "r²SCAN+rVV10", "starting_structure": "a calculated one from the Alexandria database"}, "ground_state": {"method": "r²SCAN+rVV10", "program": "dft", "energy_above_hull_meV_per_atom": 0, "magnetic_order": "none"}, "notes_on_the_results": {"notes": ["The sums over the Fermi surface are at 300 K, without spin–orbit coupling. The plasma frequency is Drude's, unscreened. All electrons are taken to have one mean free path λ, which isn't calculated. Correlations that make electrons heavier are left out. The figures below failed a check, so they are only a guide, and aren't given as values.", "The plasma frequency is 5.48 eV in the ab plane and 0.84 along c, with a root mean square of 4.50. The root-mean-square velocity is 12.9 × 10⁵ m/s. On their own k-mesh, these sums have 0.13 states per eV and atom at the Fermi level.", "The resistivity times λ is 24.3 × 10⁻¹⁶ Ω m² in the ab plane and 379 along c, with a harmonic mean of 35.4.", "These figures aren't settled: between the two densest k-meshes that were used, the lowest, the middle and the highest plasma frequency differ by 0.02, 0.81 and 0.81 eV, and their root mean square by 15%.", "These figures fail our check of the slopes at some points, where the interpolated ones are about 14% too shallow.", "The remaining notes are on the crystal's structure and ground state.", "Spin–orbit coupling takes the ground state's density of states at the Fermi level from 0.11 to 0.16 per eV per atom."]}, "run_times": {"this_property": ["r²SCAN+rVV10 single point with band energies (6 atoms, 294 k-points, bands at 56 k-points): 11 s on 4 vCPUs (AMD EPYC).", "r²SCAN+rVV10 single point with band energies, 18 runs (6 atoms, 294 k-points): from 5 s (bands at 126 k-points) to 77 s (bands at 2,394 k-points) on 16 vCPUs (AMD EPYC), summing to 6.5 min.", "BoltzTraP2, band interpolation and Boltzmann transport, 5 runs (6 atoms): from 5 s (4 bands, 56 irreducible k-points) to 32 s (4 bands, 1,928 irreducible k-points) on 4 vCPUs (AMD EPYC), summing to 57 s.", "BoltzTraP2, band interpolation and Boltzmann transport, 2 runs (6 atoms, 4 bands): 2.2 min (5,216 irreducible k-points) and 20 min (14,366 irreducible k-points) on 32 vCPUs (AMD EPYC).", "Together these used 14 vCPU-hours."]}}